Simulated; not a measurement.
{"material": "amorphous Ga₀.₇Al₀.₃O₁.₅ on 4H-SiC", "family": "amorphous insulators on GaN and silicon carbide", "design": {"channel": "4H-SiC", "host": "Ga", "guest": "Al", "share": 0.3, "nitrogen": 0}, "what": "one periodic stack of amorphous Ga₀.₇Al₀.₃O₁.₅ and 4H-SiC(0001), with two interfaces", "formula": "Al14Ga32C120H24O81Si120", "method": "Quenched from the melt with the learned potential PET-MAD, and partly relaxed in r²SCAN with the channel's inner planes held. The barriers use this stack's line-up, HSE06 edges for the channel, and dielectric-dependent PBE0 edges for the vibrating glass. The channel is two mirrored halves, whose backs are capped with hydrogen and face each other across a gap.", "check_against_measurements": {"summary": "Barriers for holes were compared with 18 photoemission values from three groups, mostly of simple oxides on GaN. A change of insulator within one group's values was 0.63 eV off, against 1.03 eV for predicting no change, but among the metal oxides alone it was hardly better than predicting no change. Barriers for electrons failed the same check (1.6 eV off, no better than no change), and oxynitrides, the interface's own dipole and the other properties are unchecked.", "properties": {"barrier for holes": {"bar": "missed, with an error in a change of 0.63 eV, where 0.5 was allowed and predicting no change gives 1.03", "least_change_taken_as_resolved": "0.65 eV"}}, "failed": {"barrier for electrons": "an error in a change of 1.63 eV, against a bar of 0.50 and 1.60 for predicting no change"}}, "known_limit": "Against 12 measured cases on GaN and SiC, ten of this method's conduction edges were within about 0.8 eV, as often high as low. MgO's was about 3 eV too low, and that of an oxide of Al and Ti 1.5 eV too high. So a change in the barrier for electrons between insulators was no better than predicting none.", "caveats": ["By our own rule, a cell is partly crystallised if its cations' strongest Bragg peak is over half a perfect crystal's. Glassy ones have 0.15 to 0.4 of it, and some lie between.", "The hybrid's gaps of these glasses can miss those of real films by about 2 eV either way. Silica's is 9.9 eV against a measured 8.9 (Afanas'ev and Stesmans, 2000), and MgO's barriers on GaN are 2.3 eV for holes and 0.1 for electrons, against a measured 1.2 and 2.8 (Supardan and colleagues, 2019)."], "quench_ps": 13.8, "partly_crystallised": false, "strongest_bragg_peak_of_the_cations": 0.216, "barriers_ev": {"electrons": -0.175, "holes": 2.416}, "r2scan_gap_at_one_k_point_ev": 2.56, "largest_force_left_ev_angstrom": 0.084, "structure_from_learned_potential": {"lattice_angstrom": [[9.228, 5.328, 0.0], [-9.228, 5.328, 0.0], [0.0, 0.0, 44.963]], "sites_fractional": [["Si", 0.9998, 0.5014, 0.6096], ["Si", 0.166, 0.8342, 0.6093], ["Si", 0.9969, 0.0027, 0.61], ["Si", 0.165, 0.3361, 0.6105], ["Si", 0.3325, 0.6686, 0.6109], ["Si", 0.333, 0.1665, 0.6098], ["Si", 0.5016, 0.5013, 0.6103], ["Si", 0.6667, 0.834, 0.6091], ["Si", 0.4981, 0.001, 0.6093], ["Si", 0.6635, 0.3322, 0.6088], ["Si", 0.8317, 0.669, 0.6094], ["Si", 0.8313, 0.1685, 0.6093], ["C", 0.1665, 0.6664, 0.5958], ["C", 0.3329, 0.0005, 0.5951], ["C", 0.1657, 0.1685, 0.5967], ["C", 0.3334, 0.502, 0.597], ["C", 0.499, 0.8338, 0.5963], ["C", 0.4991, 0.334, 0.5953], ["C", 0.6662, 0.6684, 0.5951], ["C", 0.8313, 0.0017, 0.5954], ["C", 0.6649, 0.167, 0.5954], ["C", 0.8322, 0.501, 0.5963], ["C", 0.9986, 0.8359, 0.596], ["C", 0.9987, 0.3344, 0.5953], ["Si", 0.1668, 0.6663, 0.5538], ["Si", 0.3334, 0.0001, 0.5535], ["Si", 0.1664, 0.167, 0.5541], ["Si", 0.3332, 0.5003, 0.5543], ["Si", 0.4995, 0.8331, 0.5538], ["Si", 0.4999, 0.3335, 0.5536], ["Si", 0.6665, 0.6669, 0.5535], ["Si", 0.833, 0.0004, 0.5535], ["Si", 0.6663, 0.1666, 0.5534], ["Si", 0.833, 0.5002, 0.5537], ["Si", 0.9996, 0.834, 0.5538], ["Si", 0.9999, 0.3335, 0.5536], ["C", 0.1667, 0.5, 0.5396], ["C", 0.3333, 0.8333, 0.5396], ["C", 0.1667, 1.0, 0.5396], ["C", 0.3333, 0.3333, 0.5396], ["C", 0.5, 0.6667, 0.5396], ["C", 0.5, 0.1667, 0.5396], ["C", 0.6667, 0.5, 0.5396], ["C", 0.8333, 0.8333, 0.5396], ["C", 0.6667, 1.0, 0.5396], ["C", 0.8333, 0.3333, 0.5396], ["C", 0.0, 0.6667, 0.5396], ["C", 0.0, 0.1667, 0.5396], ["Si", 0.1667, 0.5, 0.4975], ["Si", 0.3333, 0.8333, 0.4975], ["Si", 0.1667, 1.0, 0.4975], ["Si", 0.3333, 0.3333, 0.4975], ["Si", 0.5, 0.6667, 0.4975], ["Si", 0.5, 0.1667, 0.4975], ["Si", 0.6667, 0.5, 0.4975], ["Si", 0.8333, 0.8333, 0.4975], ["Si", 0.6667, 1.0, 0.4975], ["Si", 0.8333, 0.3333, 0.4975], ["Si", 0.0, 0.6667, 0.4975], ["Si", 0.0, 0.1667, 0.4975], ["C", 0.1667, 0.6667, 0.4835], ["C", 0.3333, 0.0, 0.4835], ["C", 0.1667, 0.1667, 0.4835], ["C", 0.3333, 0.5, 0.4835], ["C", 0.5, 0.8333, 0.4835], ["C", 0.5, 0.3333, 0.4835], ["C", 0.6667, 0.6667, 0.4835], ["C", 0.8333, 0.0, 0.4835], ["C", 0.6667, 0.1667, 0.4835], ["C", 0.8333, 0.5, 0.4835], ["C", 0.0, 0.8333, 0.4835], ["C", 0.0, 0.3333, 0.4835], ["Si", 0.1667, 0.6667, 0.4415], ["Si", 0.3333, 0.0, 0.4415], ["Si", 0.1667, 0.1667, 0.4415], ["Si", 0.3333, 0.5, 0.4415], ["Si", 0.5, 0.8333, 0.4415], ["Si", 0.5, 0.3333, 0.4415], ["Si", 0.6667, 0.6667, 0.4415], ["Si", 0.8333, 0.0, 0.4415], ["Si", 0.6667, 0.1667, 0.4415], ["Si", 0.8333, 0.5, 0.4415], ["Si", 0.0, 0.8333, 0.4415], ["Si", 0.0, 0.3333, 0.4415], ["C", 1.0, 0.5, 0.4276], ["C", 0.1667, 0.8333, 0.4276], ["C", 0.0, 0.0, 0.4276], ["C", 0.1667, 0.3333, 0.4276], ["C", 0.3333, 0.6667, 0.4276], ["C", 0.3333, 0.1667, 0.4276], ["C", 0.5, 0.5, 0.4276], ["C", 0.6667, 0.8333, 0.4276], ["C", 0.5, 1.0, 0.4276], ["C", 0.6667, 0.3333, 0.4276], ["C", 0.8333, 0.6667, 0.4276], ["C", 0.8333, 0.1667, 0.4276], ["Si", 1.0, 0.5, 0.3855], ["Si", 0.1667, 0.8333, 0.3855], ["Si", 0.0, 0.0, 0.3855], ["Si", 0.1667, 0.3333, 0.3855], ["Si", 0.3333, 0.6667, 0.3855], ["Si", 0.3333, 0.1667, 0.3855], ["Si", 0.5, 0.5, 0.3855], ["Si", 0.6667, 0.8333, 0.3855], ["Si", 0.5, 1.0, 0.3855], ["Si", 0.6667, 0.3333, 0.3855], ["Si", 0.8333, 0.6667, 0.3855], ["Si", 0.8333, 0.1667, 0.3855], ["C", 0.1667, 0.6667, 0.3715], ["C", 0.3333, 0.0, 0.3715], ["C", 0.1667, 0.1667, 0.3715], ["C", 0.3333, 0.5, 0.3715], ["C", 0.5, 0.8333, 0.3715], ["C", 0.5, 0.3333, 0.3715], ["C", 0.6667, 0.6667, 0.3715], ["C", 0.8333, 0.0, 0.3715], ["C", 0.6667, 0.1667, 0.3715], ["C", 0.8333, 0.5, 0.3715], ["C", 0.0, 0.8333, 0.3715], ["C", 0.0, 0.3333, 0.3715], ["H", 0.1667, 0.6667, 0.3477], ["H", 0.3333, 0.0, 0.3477], ["H", 0.1667, 0.1667, 0.3477], ["H", 0.3333, 0.5, 0.3477], ["H", 0.5, 0.8333, 0.3477], ["H", 0.5, 0.3333, 0.3477], ["H", 0.6667, 0.6667, 0.3477], ["H", 0.8333, 0.0, 0.3477], ["H", 0.6667, 0.1667, 0.3477], ["H", 0.8333, 0.5, 0.3477], ["H", 0.0, 0.8333, 0.3477], ["H", 0.0, 0.3333, 0.3477], ["Si", 0.0065, 0.5017, 0.0004], ["Si", 0.1665, 0.8358, 0.9993], ["Si", 0.0013, 0.0055, 0.9991], ["Si", 0.1736, 0.3366, 0.9997], ["Si", 0.3349, 0.6683, 0.9988], ["Si", 0.3375, 0.1674, 0.0002], ["Si", 0.5033, 0.5025, 0.9993], ["Si", 0.6666, 0.837, 0.9991], ["Si", 0.5021, 0.0048, 0.0002], ["Si", 0.67, 0.3366, 0.0021], ["Si", 0.8391, 0.6713, 0.9985], ["Si", 0.8348, 0.1705, 0.0012], ["C", 0.1702, 0.6699, 0.0136], ["C", 0.3345, 0.001, 0.0138], ["C", 0.171, 0.1695, 0.0134], ["C", 0.3376, 0.5035, 0.0138], ["C", 0.4998, 0.8355, 0.0133], ["C", 0.502, 0.3364, 0.0144], ["C", 0.6701, 0.6698, 0.0123], ["C", 0.8332, 0.0018, 0.0137], ["C", 0.6682, 0.1694, 0.0153], ["C", 0.8385, 0.5042, 0.0135], ["C", 0.0009, 0.8374, 0.0135], ["C", 0.005, 0.3341, 0.0141], ["Si", 0.1675, 0.6674, 0.0557], ["Si", 0.3333, 0.9999, 0.0558], ["Si", 0.1674, 0.1672, 0.0557], ["Si", 0.3341, 0.5006, 0.0558], ["Si", 0.4996, 0.8334, 0.0556], ["Si", 0.4999, 0.3339, 0.0562], ["Si", 0.6674, 0.6673, 0.0553], ["Si", 0.8331, 0.9999, 0.0558], ["Si", 0.6666, 0.1667, 0.0566], ["Si", 0.8346, 0.5012, 0.0559], ["Si", 0.9998, 0.8339, 0.0556], ["Si", 0.0011, 0.3333, 0.0561], ["C", 0.1667, 0.5, 0.0699], ["C", 0.3333, 0.8333, 0.0699], ["C", 0.1667, 1.0, 0.0699], ["C", 0.3333, 0.3333, 0.0699], ["C", 0.5, 0.6667, 0.0699], ["C", 0.5, 0.1667, 0.0699], ["C", 0.6667, 0.5, 0.0699], ["C", 0.8333, 0.8333, 0.0699], ["C", 0.6667, 1.0, 0.0699], ["C", 0.8333, 0.3333, 0.0699], ["C", 0.0, 0.6667, 0.0699], ["C", 0.0, 0.1667, 0.0699], ["Si", 0.1667, 0.5, 0.112], ["Si", 0.3333, 0.8333, 0.112], ["Si", 0.1667, 1.0, 0.112], ["Si", 0.3333, 0.3333, 0.112], ["Si", 0.5, 0.6667, 0.112], ["Si", 0.5, 0.1667, 0.112], ["Si", 0.6667, 0.5, 0.112], ["Si", 0.8333, 0.8333, 0.112], ["Si", 0.6667, 1.0, 0.112], ["Si", 0.8333, 0.3333, 0.112], ["Si", 0.0, 0.6667, 0.112], ["Si", 0.0, 0.1667, 0.112], ["C", 0.1667, 0.6667, 0.126], ["C", 0.3333, 0.0, 0.126], ["C", 0.1667, 0.1667, 0.126], ["C", 0.3333, 0.5, 0.126], ["C", 0.5, 0.8333, 0.126], ["C", 0.5, 0.3333, 0.126], ["C", 0.6667, 0.6667, 0.126], ["C", 0.8333, 0.0, 0.126], ["C", 0.6667, 0.1667, 0.126], ["C", 0.8333, 0.5, 0.126], ["C", 0.0, 0.8333, 0.126], ["C", 0.0, 0.3333, 0.126], ["Si", 0.1667, 0.6667, 0.168], ["Si", 0.3333, 0.0, 0.168], ["Si", 0.1667, 0.1667, 0.168], ["Si", 0.3333, 0.5, 0.168], ["Si", 0.5, 0.8333, 0.168], ["Si", 0.5, 0.3333, 0.168], ["Si", 0.6667, 0.6667, 0.168], ["Si", 0.8333, 0.0, 0.168], ["Si", 0.6667, 0.1667, 0.168], ["Si", 0.8333, 0.5, 0.168], ["Si", 0.0, 0.8333, 0.168], ["Si", 0.0, 0.3333, 0.168], ["C", 1.0, 0.5, 0.1819], ["C", 0.1667, 0.8333, 0.1819], ["C", 0.0, 0.0, 0.1819], ["C", 0.1667, 0.3333, 0.1819], ["C", 0.3333, 0.6667, 0.1819], ["C", 0.3333, 0.1667, 0.1819], ["C", 0.5, 0.5, 0.1819], ["C", 0.6667, 0.8333, 0.1819], ["C", 0.5, 1.0, 0.1819], ["C", 0.6667, 0.3333, 0.1819], ["C", 0.8333, 0.6667, 0.1819], ["C", 0.8333, 0.1667, 0.1819], ["Si", 1.0, 0.5, 0.224], ["Si", 0.1667, 0.8333, 0.224], ["Si", 0.0, 0.0, 0.224], ["Si", 0.1667, 0.3333, 0.224], ["Si", 0.3333, 0.6667, 0.224], ["Si", 0.3333, 0.1667, 0.224], ["Si", 0.5, 0.5, 0.224], ["Si", 0.6667, 0.8333, 0.224], ["Si", 0.5, 1.0, 0.224], ["Si", 0.6667, 0.3333, 0.224], ["Si", 0.8333, 0.6667, 0.224], ["Si", 0.8333, 0.1667, 0.224], ["C", 0.1667, 0.6667, 0.238], ["C", 0.3333, 0.0, 0.238], ["C", 0.1667, 0.1667, 0.238], ["C", 0.3333, 0.5, 0.238], ["C", 0.5, 0.8333, 0.238], ["C", 0.5, 0.3333, 0.238], ["C", 0.6667, 0.6667, 0.238], ["C", 0.8333, 0.0, 0.238], ["C", 0.6667, 0.1667, 0.238], ["C", 0.8333, 0.5, 0.238], ["C", 0.0, 0.8333, 0.238], ["C", 0.0, 0.3333, 0.238], ["H", 0.1667, 0.6667, 0.2618], ["H", 0.3333, 0.0, 0.2618], ["H", 0.1667, 0.1667, 0.2618], ["H", 0.3333, 0.5, 0.2618], ["H", 0.5, 0.8333, 0.2618], ["H", 0.5, 0.3333, 0.2618], ["H", 0.6667, 0.6667, 0.2618], ["H", 0.8333, 0.0, 0.2618], ["H", 0.6667, 0.1667, 0.2618], ["H", 0.8333, 0.5, 0.2618], ["H", 0.0, 0.8333, 0.2618], ["H", 0.0, 0.3333, 0.2618], ["Ga", 0.1439, 0.5081, 0.675], ["O", 0.6153, 0.173, 0.6994], ["Ga", 0.9808, 0.5336, 0.8965], ["O", 0.1377, 0.1787, 0.6957], ["Ga", 0.8268, 0.3414, 0.6705], ["O", 0.6831, 0.1517, 0.7974], ["O", 0.8329, 0.0991, 0.7526], ["O", 0.9949, 0.8934, 0.9134], ["O", 0.1699, 0.1982, 0.9127], ["O", 0.558, 0.9785, 0.8537], ["O", 0.0301, 0.4082, 0.9155], ["O", 0.9757, 0.0053, 0.6465], ["Al", 0.3626, 0.8676, 0.8485], ["O", 0.667, 0.1686, 0.9214], ["O", 0.0082, 0.8536, 0.6946], ["Ga", 0.1832, 0.2135, 0.8713], ["Ga", 0.2335, 0.4861, 0.741], ["Al", 0.6931, 0.6774, 0.8743], ["O", 0.1357, 0.6603, 0.7003], ["Ga", 0.6887, 0.9898, 0.8836], ["O", 0.5005, 0.9988, 0.6464], ["O", 0.9753, 0.331, 0.6904], ["O", 0.9388, 0.4619, 0.8601], ["O", 0.2256, 0.9157, 0.8591], ["O", 0.4168, 0.2193, 0.7996], ["Al", 0.0131, 0.7739, 0.9384], ["O", 0.8319, 0.1765, 0.646], ["Al", 0.5298, 0.1885, 0.9424], ["O", 0.6723, 0.7721, 0.7508], ["O", 0.6683, 0.3358, 0.9655], ["O", 0.1679, 0.7765, 0.765], ["O", 0.3386, 0.2308, 0.8498], ["Ga", 0.4898, 0.4005, 0.8292], ["Al", 0.3496, 0.8167, 0.7784], ["O", 0.1545, 0.8334, 0.9636], ["O", 0.5148, 0.5465, 0.8583], ["Ga", 0.0491, 0.6213, 0.7381], ["O", 0.4847, 0.2157, 0.7467], ["O", 0.8232, 0.1717, 0.9648], ["O", 0.7777, 0.4603, 0.6947], ["Ga", 0.2633, 0.0531, 0.8255], ["O", 0.5135, 0.5041, 0.646], ["O", 0.1674, 0.37, 0.8574], ["O", 0.3376, 0.1615, 0.6456], ["Ga", 0.871, 0.5466, 0.8336], ["O", 0.0971, 0.9747, 0.8038], ["O", 0.349, 0.6567, 0.7608], ["Ga", 0.9925, 0.1819, 0.6696], ["O", 0.3584, 0.94, 0.8103], ["O", 0.8666, 0.6903, 0.8633], ["O", 0.6657, 0.8348, 0.6465], ["Ga", 0.9833, 0.3286, 0.8367], ["O", 0.1939, 0.3501, 0.9624], ["Al", 0.7402, 0.6661, 0.733], ["O", 0.649, 0.6457, 0.9131], ["O", 0.8467, 0.6706, 0.9614], ["Ga", 0.6544, 0.5096, 0.6712], ["O", 0.3384, 0.6802, 0.6485], ["Ga", 0.6517, 0.3369, 0.7245], ["Ga", 0.5128, 0.6977, 0.9317], ["Al", 0.7754, 0.5135, 0.7793], ["O", 0.831, 0.0491, 0.9157], ["O", 0.3065, 0.6899, 0.8569], ["O", 0.9969, 0.498, 0.6464], ["O", 0.9108, 0.6693, 0.8001], ["Ga", 0.8881, 0.2961, 0.7751], ["O", 0.8141, 0.4733, 0.9196], ["Ga", 0.5152, 0.1296, 0.7817], ["O", 0.5055, 0.5006, 0.9621], ["O", 0.3363, 0.5365, 0.9134], ["O", 0.821, 0.671, 0.646], ["O", 0.661, 0.3241, 0.6461], ["Ga", 0.031, 0.0103, 0.7156], ["O", 0.5471, 0.8915, 0.7046], ["Al", 0.6742, 0.0152, 0.9411], ["Ga", 0.3339, 0.5482, 0.87], ["Ga", 0.9481, 0.0598, 0.7809], ["O", 0.3551, 0.1721, 0.9635], ["O", 0.6331, 0.5002, 0.7527], ["O", 0.7357, 0.855, 0.8657], ["Ga", 0.1621, 0.8328, 0.6835], ["O", 0.8534, 0.9831, 0.6979], ["O", 0.1531, 0.3402, 0.647], ["Al", 0.4802, 0.009, 0.7178], ["O", 0.4882, 0.3405, 0.6932], ["Al", 0.8852, 0.9871, 0.8451], ["O", 0.7776, 0.3721, 0.7576], ["O", 0.3355, 0.9911, 0.6963], ["Al", 0.0344, 0.8252, 0.7783], ["O", 0.4566, 0.4928, 0.7951], ["O", 0.2998, 0.3524, 0.7428], ["O", 0.5528, 0.8738, 0.914], ["Ga", 0.3183, 0.3425, 0.6999], ["O", 0.1653, 0.8282, 0.6444], ["O", 0.8573, 0.1364, 0.8528], ["Ga", 0.6658, 0.5024, 0.9345], ["O", 0.9026, 0.67, 0.7463], ["O", 0.4671, 0.9671, 0.7554], ["Al", 0.991, 0.0486, 0.9257], ["Al", 0.1813, 0.4941, 0.9413], ["O", 0.0762, 0.7238, 0.9053], ["O", 0.2814, 0.498, 0.6998], ["Ga", 0.4702, 0.1617, 0.6709], ["Ga", 0.5103, 0.8416, 0.6645], ["O", 0.8074, 0.9438, 0.8092], ["Ga", 0.6541, 0.9894, 0.8169], ["O", 0.0525, 0.4552, 0.749], ["O", 0.0032, 0.0203, 0.9636], ["O", 0.5164, 0.0265, 0.9637], ["Ga", 0.846, 0.3283, 0.9379], ["O", 0.9323, 0.4257, 0.808], ["O", 0.6535, 0.8469, 0.9627], ["O", 0.9976, 0.9543, 0.7543], ["O", 0.0131, 0.2412, 0.7969], ["O", 0.6801, 0.4506, 0.8166], ["Ga", 0.5173, 0.6766, 0.7793], ["Ga", 0.4364, 0.3468, 0.7666], ["Ga", 0.3326, 0.3098, 0.9382], ["O", 0.3302, 0.6519, 0.9619], ["O", 0.702, 0.6754, 0.6957], ["O", 0.5043, 0.8159, 0.8008], ["O", 0.0198, 0.49, 0.9644], ["Ga", 0.7168, 0.9442, 0.7284], ["Al", 0.0493, 0.8478, 0.8782], ["O", 0.4997, 0.32, 0.9208], ["Ga", 0.8399, 0.831, 0.6701], ["O", 0.0458, 0.0187, 0.8619]]}, "structure_after_r2scan": {"lattice_angstrom": [[9.228, 5.328, 0.0], [-9.228, 5.328, 0.0], [0.0, 0.0, 44.963]], "sites_fractional": [["Si", 0.9993, 0.4994, 0.6094], ["Si", 0.1654, 0.832, 0.6093], ["Si", 0.9962, 0.0001, 0.6099], ["Si", 0.1646, 0.3338, 0.6102], ["Si", 0.3315, 0.666, 0.6107], ["Si", 0.3327, 0.1645, 0.6099], ["Si", 0.5011, 0.4989, 0.6104], ["Si", 0.6663, 0.8319, 0.6091], ["Si", 0.4976, 0.999, 0.6093], ["Si", 0.6633, 0.3304, 0.6086], ["Si", 0.8312, 0.6666, 0.6093], ["Si", 0.8309, 0.1665, 0.609], ["C", 0.166, 0.6648, 0.5957], ["C", 0.3323, 0.9985, 0.5952], ["C", 0.1652, 0.1664, 0.5968], ["C", 0.3331, 0.5, 0.597], ["C", 0.4986, 0.832, 0.5964], ["C", 0.4985, 0.332, 0.5954], ["C", 0.6656, 0.6664, 0.5952], ["C", 0.8308, 0.9998, 0.5954], ["C", 0.6643, 0.1651, 0.5954], ["C", 0.8318, 0.4992, 0.5962], ["C", 0.9983, 0.8338, 0.5961], ["C", 0.9984, 0.3328, 0.5952], ["Si", 0.1668, 0.6659, 0.5537], ["Si", 0.3333, 0.9999, 0.5535], ["Si", 0.1663, 0.1666, 0.5541], ["Si", 0.3332, 0.5, 0.5542], ["Si", 0.4995, 0.8328, 0.5537], ["Si", 0.4997, 0.3331, 0.5536], ["Si", 0.6664, 0.6666, 0.5535], ["Si", 0.8329, 0.9999, 0.5535], ["Si", 0.6661, 0.1663, 0.5534], ["Si", 0.833, 0.4999, 0.5537], ["Si", 0.9995, 0.8337, 0.5538], ["Si", 0.9998, 0.3332, 0.5535], ["C", 0.1667, 0.5, 0.5396], ["C", 0.3333, 0.8333, 0.5396], ["C", 0.1667, 1.0, 0.5396], ["C", 0.3333, 0.3333, 0.5396], ["C", 0.5, 0.6667, 0.5396], ["C", 0.5, 0.1667, 0.5396], ["C", 0.6667, 0.5, 0.5396], ["C", 0.8333, 0.8333, 0.5396], ["C", 0.6667, 1.0, 0.5396], ["C", 0.8333, 0.3333, 0.5396], ["C", 0.0, 0.6667, 0.5396], ["C", 0.0, 0.1667, 0.5396], ["Si", 0.1667, 0.5, 0.4975], ["Si", 0.3333, 0.8333, 0.4975], ["Si", 0.1667, 1.0, 0.4975], ["Si", 0.3333, 0.3333, 0.4975], ["Si", 0.5, 0.6667, 0.4975], ["Si", 0.5, 0.1667, 0.4975], ["Si", 0.6667, 0.5, 0.4975], ["Si", 0.8333, 0.8333, 0.4975], ["Si", 0.6667, 1.0, 0.4975], ["Si", 0.8333, 0.3333, 0.4975], ["Si", 0.0, 0.6667, 0.4975], ["Si", 0.0, 0.1667, 0.4975], ["C", 0.1667, 0.6667, 0.4835], ["C", 0.3333, 0.0, 0.4835], ["C", 0.1667, 0.1667, 0.4835], ["C", 0.3333, 0.5, 0.4835], ["C", 0.5, 0.8333, 0.4835], ["C", 0.5, 0.3333, 0.4835], ["C", 0.6667, 0.6667, 0.4835], ["C", 0.8333, 0.0, 0.4835], ["C", 0.6667, 0.1667, 0.4835], ["C", 0.8333, 0.5, 0.4835], ["C", 0.0, 0.8333, 0.4835], ["C", 0.0, 0.3333, 0.4835], ["Si", 0.1667, 0.6667, 0.4415], ["Si", 0.3333, 0.0, 0.4415], ["Si", 0.1667, 0.1667, 0.4415], ["Si", 0.3333, 0.5, 0.4415], ["Si", 0.5, 0.8333, 0.4415], ["Si", 0.5, 0.3333, 0.4415], ["Si", 0.6667, 0.6667, 0.4415], ["Si", 0.8333, 0.0, 0.4415], ["Si", 0.6667, 0.1667, 0.4415], ["Si", 0.8333, 0.5, 0.4415], ["Si", 0.0, 0.8333, 0.4415], ["Si", 0.0, 0.3333, 0.4415], ["C", 1.0, 0.5, 0.4276], ["C", 0.1667, 0.8333, 0.4276], ["C", 0.0, 0.0, 0.4276], ["C", 0.1667, 0.3333, 0.4276], ["C", 0.3333, 0.6667, 0.4276], ["C", 0.3333, 0.1667, 0.4276], ["C", 0.5, 0.5, 0.4276], ["C", 0.6667, 0.8333, 0.4276], ["C", 0.5, 1.0, 0.4276], ["C", 0.6667, 0.3333, 0.4276], ["C", 0.8333, 0.6667, 0.4276], ["C", 0.8333, 0.1667, 0.4276], ["Si", 1.0, 0.5, 0.3855], ["Si", 0.1667, 0.8333, 0.3855], ["Si", 0.0, 0.0, 0.3855], ["Si", 0.1667, 0.3333, 0.3855], ["Si", 0.3333, 0.6667, 0.3855], ["Si", 0.3333, 0.1667, 0.3855], ["Si", 0.5, 0.5, 0.3855], ["Si", 0.6667, 0.8333, 0.3855], ["Si", 0.5, 1.0, 0.3855], ["Si", 0.6667, 0.3333, 0.3855], ["Si", 0.8333, 0.6667, 0.3855], ["Si", 0.8333, 0.1667, 0.3855], ["C", 0.1667, 0.6667, 0.3715], ["C", 0.3333, 0.0, 0.3715], ["C", 0.1667, 0.1667, 0.3715], ["C", 0.3333, 0.5, 0.3715], ["C", 0.5, 0.8333, 0.3715], ["C", 0.5, 0.3333, 0.3715], ["C", 0.6667, 0.6667, 0.3715], ["C", 0.8333, 0.0, 0.3715], ["C", 0.6667, 0.1667, 0.3715], ["C", 0.8333, 0.5, 0.3715], ["C", 0.0, 0.8333, 0.3715], ["C", 0.0, 0.3333, 0.3715], ["H", 0.1667, 0.6667, 0.3477], ["H", 0.3333, 0.0, 0.3477], ["H", 0.1667, 0.1667, 0.3477], ["H", 0.3333, 0.5, 0.3477], ["H", 0.5, 0.8333, 0.3477], ["H", 0.5, 0.3333, 0.3477], ["H", 0.6667, 0.6667, 0.3477], ["H", 0.8333, 0.0, 0.3477], ["H", 0.6667, 0.1667, 0.3477], ["H", 0.8333, 0.5, 0.3477], ["H", 0.0, 0.8333, 0.3477], ["H", 0.0, 0.3333, 0.3477], ["Si", 0.0051, 0.4999, 0.0004], ["Si", 0.1651, 0.8336, 0.9992], ["Si", 0.9999, 0.0033, 0.9992], ["Si", 0.1721, 0.3346, 0.9999], ["Si", 0.3338, 0.6665, 0.9989], ["Si", 0.3359, 0.1655, 0.0003], ["Si", 0.502, 0.5009, 0.9996], ["Si", 0.6656, 0.8354, 0.9994], ["Si", 0.5007, 0.0029, 0.0004], ["Si", 0.6687, 0.3349, 0.0021], ["Si", 0.8375, 0.669, 0.9986], ["Si", 0.8334, 0.1683, 0.0012], ["C", 0.1691, 0.6683, 0.0135], ["C", 0.333, 0.999, 0.0137], ["C", 0.1695, 0.1676, 0.0133], ["C", 0.3364, 0.5018, 0.0138], ["C", 0.4988, 0.8339, 0.0133], ["C", 0.5009, 0.3348, 0.0143], ["C", 0.6691, 0.6684, 0.0123], ["C", 0.8325, 0.0005, 0.0137], ["C", 0.6673, 0.168, 0.0152], ["C", 0.8374, 0.5024, 0.0135], ["C", 0.9997, 0.8356, 0.0135], ["C", 0.0036, 0.3325, 0.014], ["Si", 0.1674, 0.6671, 0.0556], ["Si", 0.333, 0.9995, 0.0558], ["Si", 0.1672, 0.1668, 0.0557], ["Si", 0.3339, 0.5004, 0.0558], ["Si", 0.4992, 0.8332, 0.0556], ["Si", 0.4997, 0.3336, 0.0561], ["Si", 0.6673, 0.6671, 0.0553], ["Si", 0.8329, 0.9997, 0.0558], ["Si", 0.6665, 0.1666, 0.0565], ["Si", 0.8345, 0.5009, 0.0558], ["Si", 0.9995, 0.8336, 0.0555], ["Si", 0.0009, 0.333, 0.056], ["C", 0.1667, 0.5, 0.0699], ["C", 0.3333, 0.8333, 0.0699], ["C", 0.1667, 1.0, 0.0699], ["C", 0.3333, 0.3333, 0.0699], ["C", 0.5, 0.6667, 0.0699], ["C", 0.5, 0.1667, 0.0699], ["C", 0.6667, 0.5, 0.0699], ["C", 0.8333, 0.8333, 0.0699], ["C", 0.6667, 1.0, 0.0699], ["C", 0.8333, 0.3333, 0.0699], ["C", 0.0, 0.6667, 0.0699], ["C", 0.0, 0.1667, 0.0699], ["Si", 0.1667, 0.5, 0.112], ["Si", 0.3333, 0.8333, 0.112], ["Si", 0.1667, 1.0, 0.112], ["Si", 0.3333, 0.3333, 0.112], ["Si", 0.5, 0.6667, 0.112], ["Si", 0.5, 0.1667, 0.112], ["Si", 0.6667, 0.5, 0.112], ["Si", 0.8333, 0.8333, 0.112], ["Si", 0.6667, 1.0, 0.112], ["Si", 0.8333, 0.3333, 0.112], ["Si", 0.0, 0.6667, 0.112], ["Si", 0.0, 0.1667, 0.112], ["C", 0.1667, 0.6667, 0.126], ["C", 0.3333, 0.0, 0.126], ["C", 0.1667, 0.1667, 0.126], ["C", 0.3333, 0.5, 0.126], ["C", 0.5, 0.8333, 0.126], ["C", 0.5, 0.3333, 0.126], ["C", 0.6667, 0.6667, 0.126], ["C", 0.8333, 0.0, 0.126], ["C", 0.6667, 0.1667, 0.126], ["C", 0.8333, 0.5, 0.126], ["C", 0.0, 0.8333, 0.126], ["C", 0.0, 0.3333, 0.126], ["Si", 0.1667, 0.6667, 0.168], ["Si", 0.3333, 0.0, 0.168], ["Si", 0.1667, 0.1667, 0.168], ["Si", 0.3333, 0.5, 0.168], ["Si", 0.5, 0.8333, 0.168], ["Si", 0.5, 0.3333, 0.168], ["Si", 0.6667, 0.6667, 0.168], ["Si", 0.8333, 0.0, 0.168], ["Si", 0.6667, 0.1667, 0.168], ["Si", 0.8333, 0.5, 0.168], ["Si", 0.0, 0.8333, 0.168], ["Si", 0.0, 0.3333, 0.168], ["C", 1.0, 0.5, 0.1819], ["C", 0.1667, 0.8333, 0.1819], ["C", 0.0, 0.0, 0.1819], ["C", 0.1667, 0.3333, 0.1819], ["C", 0.3333, 0.6667, 0.1819], ["C", 0.3333, 0.1667, 0.1819], ["C", 0.5, 0.5, 0.1819], ["C", 0.6667, 0.8333, 0.1819], ["C", 0.5, 1.0, 0.1819], ["C", 0.6667, 0.3333, 0.1819], ["C", 0.8333, 0.6667, 0.1819], ["C", 0.8333, 0.1667, 0.1819], ["Si", 1.0, 0.5, 0.224], ["Si", 0.1667, 0.8333, 0.224], ["Si", 0.0, 0.0, 0.224], ["Si", 0.1667, 0.3333, 0.224], ["Si", 0.3333, 0.6667, 0.224], ["Si", 0.3333, 0.1667, 0.224], ["Si", 0.5, 0.5, 0.224], ["Si", 0.6667, 0.8333, 0.224], ["Si", 0.5, 1.0, 0.224], ["Si", 0.6667, 0.3333, 0.224], ["Si", 0.8333, 0.6667, 0.224], ["Si", 0.8333, 0.1667, 0.224], ["C", 0.1667, 0.6667, 0.238], ["C", 0.3333, 0.0, 0.238], ["C", 0.1667, 0.1667, 0.238], ["C", 0.3333, 0.5, 0.238], ["C", 0.5, 0.8333, 0.238], ["C", 0.5, 0.3333, 0.238], ["C", 0.6667, 0.6667, 0.238], ["C", 0.8333, 0.0, 0.238], ["C", 0.6667, 0.1667, 0.238], ["C", 0.8333, 0.5, 0.238], ["C", 0.0, 0.8333, 0.238], ["C", 0.0, 0.3333, 0.238], ["H", 0.1667, 0.6667, 0.2618], ["H", 0.3333, 0.0, 0.2618], ["H", 0.1667, 0.1667, 0.2618], ["H", 0.3333, 0.5, 0.2618], ["H", 0.5, 0.8333, 0.2618], ["H", 0.5, 0.3333, 0.2618], ["H", 0.6667, 0.6667, 0.2618], ["H", 0.8333, 0.0, 0.2618], ["H", 0.6667, 0.1667, 0.2618], ["H", 0.8333, 0.5, 0.2618], ["H", 0.0, 0.8333, 0.2618], ["H", 0.0, 0.3333, 0.2618], ["Ga", 0.1454, 0.5021, 0.6743], ["O", 0.6092, 0.1614, 0.6998], ["Ga", 0.9774, 0.527, 0.8966], ["O", 0.1346, 0.1708, 0.6954], ["Ga", 0.8298, 0.3391, 0.6697], ["O", 0.676, 0.139, 0.7971], ["O", 0.8264, 0.0876, 0.7526], ["O", 0.9912, 0.8872, 0.9134], ["O", 0.1657, 0.1903, 0.9128], ["O", 0.5522, 0.967, 0.8539], ["O", 0.0265, 0.402, 0.9157], ["O", 0.9735, 0.0006, 0.6466], ["Al", 0.3569, 0.857, 0.8487], ["O", 0.6624, 0.1631, 0.9213], ["O", 0.0051, 0.8458, 0.6943], ["Ga", 0.1775, 0.2034, 0.8715], ["Ga", 0.2292, 0.4754, 0.7407], ["Al", 0.6877, 0.6679, 0.8746], ["O", 0.1323, 0.6512, 0.7002], ["Ga", 0.6824, 0.9787, 0.884], ["O", 0.5002, 0.9959, 0.6465], ["O", 0.9761, 0.3259, 0.6901], ["O", 0.9377, 0.4552, 0.8601], ["O", 0.2199, 0.9052, 0.8592], ["O", 0.4091, 0.2071, 0.7996], ["Al", 0.01, 0.7685, 0.9386], ["O", 0.8313, 0.1731, 0.6459], ["Al", 0.5263, 0.1848, 0.9426], ["O", 0.6677, 0.7615, 0.7508], ["O", 0.6661, 0.333, 0.9654], ["O", 0.1631, 0.7638, 0.7653], ["O", 0.3324, 0.2204, 0.8499], ["Ga", 0.4839, 0.3896, 0.8295], ["Al", 0.3445, 0.8051, 0.7783], ["O", 0.152, 0.8295, 0.9635], ["O", 0.5094, 0.5363, 0.8585], ["Ga", 0.0445, 0.6101, 0.7379], ["O", 0.4819, 0.208, 0.7471], ["O", 0.8204, 0.1677, 0.9647], ["O", 0.7764, 0.4515, 0.6949], ["Ga", 0.2575, 0.0419, 0.8255], ["O", 0.5126, 0.499, 0.6462], ["O", 0.1629, 0.3601, 0.8571], ["O", 0.3376, 0.1589, 0.6457], ["Ga", 0.8649, 0.5358, 0.834], ["O", 0.0917, 0.9606, 0.8037], ["O", 0.3452, 0.646, 0.7605], ["Ga", 0.9925, 0.1771, 0.6689], ["O", 0.3536, 0.9287, 0.8104], ["O", 0.8612, 0.6813, 0.8634], ["O", 0.6645, 0.8309, 0.6466], ["Ga", 0.9771, 0.3179, 0.8368], ["O", 0.1913, 0.3465, 0.9625], ["Al", 0.7367, 0.6559, 0.7331], ["O", 0.6452, 0.6404, 0.9133], ["O", 0.8438, 0.6656, 0.9613], ["Ga", 0.6533, 0.5011, 0.6708], ["O", 0.3363, 0.6753, 0.6484], ["Ga", 0.6482, 0.3263, 0.7243], ["Ga", 0.5086, 0.6908, 0.9329], ["Al", 0.77, 0.5009, 0.7796], ["O", 0.8256, 0.0406, 0.9156], ["O", 0.302, 0.6793, 0.857], ["O", 0.997, 0.4947, 0.6463], ["O", 0.9056, 0.6568, 0.8003], ["Ga", 0.8827, 0.284, 0.7749], ["O", 0.8094, 0.4668, 0.9191], ["Ga", 0.5079, 0.1175, 0.7817], ["O", 0.5041, 0.4996, 0.9622], ["O", 0.3317, 0.5278, 0.9137], ["O", 0.8204, 0.6659, 0.646], ["O", 0.6618, 0.3223, 0.6461], ["Ga", 0.0278, 0.0022, 0.7154], ["O", 0.5428, 0.8816, 0.7044], ["Al", 0.6694, 0.0097, 0.9414], ["Ga", 0.3284, 0.5373, 0.8706], ["Ga", 0.9418, 0.0481, 0.7808], ["O", 0.3525, 0.1693, 0.9635], ["O", 0.6299, 0.4909, 0.7531], ["O", 0.7294, 0.8449, 0.8656], ["Ga", 0.1574, 0.8229, 0.6834], ["O", 0.849, 0.9724, 0.6983], ["O", 0.1528, 0.3368, 0.6468], ["Al", 0.4743, 0.9971, 0.7177], ["O", 0.487, 0.332, 0.6934], ["Al", 0.8792, 0.9773, 0.8452], ["O", 0.7738, 0.3619, 0.7575], ["O", 0.3304, 0.9806, 0.6962], ["Al", 0.029, 0.8122, 0.7781], ["O", 0.4511, 0.4821, 0.7954], ["O", 0.2967, 0.3429, 0.7426], ["O", 0.5473, 0.8658, 0.9144], ["Ga", 0.3163, 0.3332, 0.6997], ["O", 0.1642, 0.8241, 0.6444], ["O", 0.8526, 0.1272, 0.8529], ["Ga", 0.6635, 0.4984, 0.935], ["O", 0.8997, 0.6614, 0.7464], ["O", 0.4601, 0.9561, 0.7552], ["Al", 0.9863, 0.0417, 0.926], ["Al", 0.1776, 0.4895, 0.9416], ["O", 0.0718, 0.7171, 0.9054], ["O", 0.2798, 0.489, 0.6997], ["Ga", 0.4674, 0.152, 0.6706], ["Ga", 0.5085, 0.8364, 0.6641], ["O", 0.8017, 0.9338, 0.8093], ["Ga", 0.6474, 0.9778, 0.817], ["O", 0.0486, 0.4447, 0.7492], ["O", 0.9999, 0.0153, 0.9637], ["O", 0.5139, 0.0231, 0.9638], ["Ga", 0.8418, 0.3231, 0.9381], ["O", 0.9231, 0.4109, 0.808], ["O", 0.6513, 0.8437, 0.9629], ["O", 0.9955, 0.9463, 0.7541], ["O", 0.0075, 0.2294, 0.7967], ["O", 0.6738, 0.4388, 0.817], ["Ga", 0.5121, 0.6653, 0.7793], ["Ga", 0.4325, 0.3376, 0.7667], ["Ga", 0.329, 0.3062, 0.9384], ["O", 0.3286, 0.6487, 0.9618], ["O", 0.7001, 0.6651, 0.6958], ["O", 0.4993, 0.805, 0.8005], ["O", 0.0179, 0.4877, 0.9643], ["Ga", 0.7113, 0.9328, 0.7283], ["Al", 0.0441, 0.8391, 0.8784], ["O", 0.4966, 0.3171, 0.9208], ["Ga", 0.8368, 0.8233, 0.67], ["O", 0.0407, 0.0092, 0.8617]]}, "definitions": "The barrier for holes is the channel's valence edge less the insulator's, and that for electrons is the insulator's conduction edge less the channel's. By our own rule, the glass's valence edge passes over one filled level for every 20 anions, which in oxides usually puts it 0.2 to 0.7 eV under the highest, and with nitrogen can put it further. Its conduction edge passes over up to as many empty levels that are spread over fewer than ten atoms.", "run_times": ["r²SCAN and HSE06 on the channel's crystal (8 atoms): 8 s on 16 vCPUs (Intel Xeon).", "melt, quench and vibrations of the glass with PET-MAD, 6 runs (125 atoms): 1,262 to 3,240 s each on 4 vCPUs (AMD EPYC, Intel Xeon).", "r²SCAN relaxation of the glass in the DFT code, 6 runs (125 atoms): 113 to 561 s each on 16 vCPUs (AMD EPYC, Intel Xeon).", "levels of the glass in the DFT code, once with HSE06 and twice with dielectric-dependent PBE0, 6 runs (125 atoms): 274 to 1,217 s each on 16 vCPUs (AMD EPYC, Intel Xeon).", "melt and quench of the insulator on the channel with PET-MAD, 10 runs (295 atoms): 711 to 2,406 s each on 16 vCPUs (AMD EPYC, Intel Xeon).", "r²SCAN relaxation of the stack in the DFT code, 10 runs (391 atoms): 195 to 609 s each on 16 vCPUs (AMD EPYC, Intel Xeon)."]}